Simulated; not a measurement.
{"fragment": "Al(CH3CH(CH2)CH3)2(acac)", "formula": "AlC13H25O2", "abbreviations": {"CH3CH(CH2)CH3": "isobutyl, C4H9", "acac": "acetylacetonate, C5H7O2"}, "face": "RuAl(110)", "about": "Part of a network of reactions for the thermal atomic layer deposition of RuAl on itself. The slab was cut from the crystal at rev-vdW-DF2's lattice (a = 2.993 Å), and is 6.3 Å thick, with its lowest 50% of atoms held and Al and Ru outermost. In rev-vdW-DF2 its surface energy is 42% above that of the lowest face that was tried, (100), at chemical potentials midway between those of the film's equilibria with its two neighbouring solids. In rev-vdW-DF2's tests of this slab with Cl, CO and an adatom, a finer k-mesh than the energies' moved an energy of adsorption by up to 0.007 eV (0.4%), a wider cell (where the site was the same) by 0.01 eV (0.6%), and more held layers by 0.05 eV (2.7%), where the percentages are of those energies' mean size. The clean slab has no moment in rev-vdW-DF2, but r²SCAN+rVV10 has a magnetic state that is 1 meV an atom lower, which isn't used.", "method": "Plane-wave PAW DFT. rev-vdW-DF2 made the structures and vibrations, from starts that learned potentials proposed, and r²SCAN+rVV10, optB88-vdW and RPBE are single points on those structures. optB88-vdW is close kin to rev-vdW-DF2, so their agreement shows little, and RPBE has no dispersion, so it binds large fragments too weakly. A star marks what is adsorbed. Each fragment is alone in its cell on a clean face, where a film that grows is crowded and rough. Energies are electronic, with no zero-point energy unless they say so. The slab is Al56Ru56, with its lowest 56 atoms held, in a cell of 1.77 nm² by 27.5 Å, with a dipole correction. Its k-mesh is 2×2 shifted for structures and 3×3 shifted for energies, which are extrapolated from a Gaussian smearing of 0.2 eV. Each energy had a search for lower electronic states. rev-vdW-DF2's also tested for a magnet, and the other methods have spin only where it found one. Free molecules and solids were relaxed in rev-vdW-DF2 too, in cells and meshes of their own, and each method has one cutoff for them and the slab. Atoms count as bonded within 1.22 times the sum of their covalent radii plus 0.1 Å, and hollows of different stacking aren't told apart. Wavenumbers are with the slab held still, so by the reduced mass the stretch of a bond to one of its atoms is too low, by up to about half where that atom is much the lighter.", "search": "The learned potential PET-MAD relaxed 112 starts, which were made by docking it at random sites. It then tried 96 changes to the lowest. Another learned potential relaxed 144 more starts. DFT relaxed 4 of the proposed structures.", "known_errors": ["Against 9 binding energies of H, O and small molecules on Ru, Rh and Ir, derived from measurements, the mean absolute error was 0.33 eV (29% of the mean size) in rev-vdW-DF2, 0.49 (43%) in r²SCAN+rVV10, 0.33 (29%) in optB88-vdW and 0.29 (25%) in RPBE. In rev-vdW-DF2, all of them were too strong. RPBE's error is mostly that of NH₃ and two alkanes, which it binds too weakly or not at all. In rev-vdW-DF2, 7 differences between them of over 0.2 eV (0.61 on average) were 25% off, and 100% had the right sign. So rev-vdW-DF2 missed our pass mark (0.2 eV and 25%, with differences under 50% off and 85% right in sign). Trends between faces are barely tested. No measured case had a halogen, a precursor or a large ligand, or was on Mo or a compound.", "In all 26 whole reactions that were checked against tabulated enthalpies (of metal halides, carbonyls and RuO₄), all four methods put the way from the gaseous precursor to the film too far uphill, by a mean 1.6 to 1.9 eV a molecule (47% to 57% of the mean size). Their spread doesn't show this error, and how it's shared among the steps is unknown.", "A random 75 early fragments were searched again, about three times as hard and from another seed. In rev-vdW-DF2 that found a state over 0.1 eV lower (3% of a mean formation energy) in 6 of them, by at most 0.8 eV. The larger ones among them had had about 50 to 65 starts on PET-MAD, where later ones have 112."], "first_starts_that_became_something_else_on_PET-MAD": {"Al(CH3CH(CH2)CH3)(acac)* + CH3CH(CH2)CH3*": 14, "Al(CH3C(O)CC(CH3)O)(CH3CH(CH2)CH3)2* + H*": 4, "Al(CH3C(O)CHC(CH2)O)(CH3CH(CH2)CH3)2* + H*": 2, "Al(CH3CH(CH2)CH3)2(CH3C(CH)O)(CH3CO)*": 1}, "adsorption_energy_eV": {"reaction": "Al(CH3CH(CH2)CH3)2(acac)(g) → Al(CH3CH(CH2)CH3)2(acac)*", "rev-vdW-DF2": -2.47, "r²SCAN+rVV10": -2.91, "optB88-vdW": -2.42, "RPBE": 0.61, "range": "3.52 eV, 167% of their mean size (0.49 eV without RPBE)", "signs": "differ, but only by RPBE's"}, "formation_energy_eV": {"reaction": "Al(solid) + 13 CH4(g) + 2 H2O(g) → Al(CH3CH(CH2)CH3)2(acac)* + 15.5 H2(g)", "rev-vdW-DF2": 6.07, "r²SCAN+rVV10": 6.85, "optB88-vdW": 5.72, "RPBE": 11.53, "range": "5.81 eV, 77% of their mean size (1.13 eV without RPBE)", "signs": "agree"}, "desorption": {"about": "Whole, by detailed balance with an ideal gas, assuming that every collision sticks with no barrier, on 15 sites a nm². It may react sooner. The adsorbate's atoms vibrate harmonically on a rigid slab, with imaginary modes and those under 50 cm⁻¹ raised to that, which understates the entropy of what is loosely bound.", "°C": [200, 300, 400], "rev-vdW-DF2_zero_point_change_on_adsorbing_eV": -0.14, "free_energy_of_adsorption_at_10_Pa_eV": {"rev-vdW-DF2": [-0.85, -0.48, -0.11], "r²SCAN+rVV10": [-1.3, -0.92, -0.56], "optB88-vdW": [-0.8, -0.43, -0.06]}, "log10_rate_constant_per_s": {"rev-vdW-DF2": [-5.3, -0.5, 2.8], "r²SCAN+rVV10": [-10.1, -4.5, -0.5], "optB88-vdW": [-4.8, -0.1, 3.2], "range": [5.3, 4.4, 3.7]}, "unbound_at_this_structure_or_too_weakly_bound_for_a_rate_in": ["RPBE"]}, "in_rev-vdW-DF2": {"bonded": "H to 1 Ru (×2); C to 1 Ru (×3); O to 1 Al (×2); C to 1 Al and 1 Ru", "bonds_to_the_slab_Å": {"H16–Ru(s)": [1.97], "C32–Ru(s)": [2.16], "O33–Al(s)": [1.95], "C34–Ru(s)": [2.17], "C36–Ru(s)": [2.2], "C36–Al(s)": [2.53], "C37–Ru(s)": [2.38], "H39–Ru(s)": [1.86], "O41–Al(s)": [1.91]}, "own_bonds_Å": {"Al1–C2": 1.98, "C2–C5": 1.54, "C5–C7": 1.53, "C5–C11": 1.53, "Al1–C15": 1.97, "C15–H16": 1.14, "C15–C18": 1.55, "C18–C20": 1.53, "C18–C24": 1.53, "C28–C32": 1.5, "Al1–O33": 1.84, "C32–O33": 1.44, "C32–C34": 1.44, "C34–C36": 1.47, "C36–C37": 1.49, "C37–H39": 1.2, "Al1–O41": 1.86, "C36–O41": 1.44}, "bader_charge_e": -1.25, "bader_charges_e": {"Al1": 2.38, "C2": -0.66, "C5": 0.09, "C7": 0.02, "C11": 0.03, "C15": -0.68, "C18": 0.08, "C20": 0.01, "C24": 0.01, "C28": 0.03, "C32": 0.32, "O33": -1.4, "C34": -0.12, "C36": 0.3, "C37": -0.05, "O41": -1.4}, "work_function_eV": {"clean": 4.91, "with_it": 4.26}, "d_band_centre_of_the_bonded_atoms_when_clean_eV": -0.83, "largest_move_of_a_slab_atom_Å": 0.26, "wavenumbers_cm-1": "33 43 55 65 84 91 105 107 112 120 143 153 186 199 212 231 245 259 263 277 282 296 302 319 321 325 344 352 359 378 393 402 410 416 444 509 525 560 576 597 619 654 663 688 760 781 786 801 847 880 899 906 917 931 936 937 968 975 991 1001 1009 1043 1046 1049 1127 1135 1147 1151 1161 1163 1183 1188 1221 1250 1251 1291 1299 1305 1305 1329 1341 1347 1356 1366 1367 1370 1389 1392 1402 1420 1428 1431 1432 1440 1441 1452 1453 1546 1933 2439 2607 2636 2874 2876 2886 2898 2912 2915 2917 2917 2925 2966 2973 2973 2974 2986 2995 2997 2999 3017 3026 3033 3048", "poses_and_their_eV_above_it_on_the_structures_mesh": [["H to 1 Ru (×2); C to 1 Ru (×3); O to 1 Al (×2); C to 1 Al and 1 Ru", 0.0], ["H to 1 Ru (×2); C to 1 Ru (×3); O to 1 Al (×2); C to 1 Al and 1 Ru", 0.05], ["H to 1 Ru; C to 1 Ru (×2); O to 1 Al (×2); C to 1 Al and 1 Ru", 0.11], ["Al to 1 Al; H to 1 Ru; C to 1 Ru (×3); O to 1 Ru; O to 1 Al", 0.18]], "structure_Å": "Al1 0.00 0.00 2.94; C2 0.23 -0.59 4.81; H3 1.11 -0.07 5.24; H4 0.48 -1.67 4.86; C5 -1.00 -0.34 5.71; H6 -1.25 0.74 5.67; C7 -2.22 -1.11 5.22; H8 -2.03 -2.20 5.26; H9 -2.49 -0.86 4.18; H10 -3.11 -0.91 5.85; C11 -0.71 -0.68 7.18; H12 0.15 -0.10 7.56; H13 -1.58 -0.47 7.83; H14 -0.46 -1.75 7.28; C15 -0.85 1.77 2.77; H16 -1.08 2.29 1.78; H17 -1.88 1.66 3.17; C18 -0.09 2.83 3.60; H19 0.00 2.43 4.63; C20 1.34 3.07 3.10; H21 1.97 2.17 3.15; H22 1.32 3.42 2.03; H23 1.84 3.88 3.66; C24 -0.86 4.15 3.69; H25 -0.35 4.88 4.35; H26 -1.88 3.99 4.09; H27 -0.97 4.62 2.70; C28 3.55 -1.24 2.68; H29 4.02 -2.23 2.79; H30 3.44 -0.77 3.68; H31 4.27 -0.57 2.12; C32 2.21 -1.32 2.00; O33 1.59 -0.02 2.01; C34 1.40 -2.51 2.14; H35 1.88 -3.36 2.63; C36 -0.05 -2.62 1.95; C37 -0.79 -3.74 2.59; H38 -1.67 -3.38 3.13; H39 -1.30 -4.51 1.82; H40 -0.16 -4.38 3.21; O41 -0.74 -1.37 1.93; Ru(s) -0.73 1.47 0.02; Ru(s) 1.93 -2.21 0.05; Al(s) 1.74 0.52 0.14; Al(s) -0.78 -1.15 0.03; Ru(s) -0.64 -3.85 0.22"}, "run_times": ["a search for a fragment's poses with the learned potential PET-MAD (153 atoms): 1,517 s on 16 vCPUs (AMD EPYC).", "relaxations with a learned potential, and not DFT (153 atoms): 38 s on one shared H100.", "rev-vdW-DF2 relaxation of a slab, 5 runs (112 to 153 atoms): 59 to 899 s each on 16 vCPUs (AMD EPYC, Intel Xeon).", "rev-vdW-DF2 single point on a slab, with a search for lower electronic states, 3 runs (112 to 153 atoms): 66 to 628 s each on 16 vCPUs (AMD EPYC, Intel Xeon).", "r²SCAN+rVV10 single point on a slab, with a search for lower electronic states, 2 runs (112 to 153 atoms): 235 to 1,252 s each on 16 vCPUs (AMD EPYC, Intel Xeon).", "optB88-vdW single point on a slab, with a search for lower electronic states, 2 runs (112 to 153 atoms): 145 to 151 s each on 16 vCPUs (Intel Xeon).", "RPBE single point on a slab, with a search for lower electronic states, 2 runs (112 to 153 atoms): 84 to 106 s each on 16 vCPUs (AMD EPYC, Intel Xeon).", "rev-vdW-DF2 force constants of an adsorbate by finite differences in the DFT code, 7 runs (153 atoms): 1,049 to 2,535 s each on 16 vCPUs (AMD EPYC, Intel Xeon)."]}